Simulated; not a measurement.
{"formula": "GaNb4S8", "space_group": "F-43m", "property": "the paramagnet's gap, local moments and mass enhancement, from its d electrons' repulsion", "method": {"name": "DFT+DMFT, starting from the crystal as relaxed in r²SCAN", "program": "w2dynamics 1.1.5; Quantum ESPRESSO 7.5; TRIQS 4.0.2", "settings": {"double_counting": "fixed", "bands": "pbesol", "kelvin": 600, "anion_u": true}, "run_in": "PBEsol+DMFT at 600 K with a fixed double counting", "by_quantity": ["band gap, Sommerfeld coefficient: PBEsol+DMFT at 600 K with a fixed double counting, paramagnetic"], "in_general": "Dynamical mean-field theory solves open d shells' density–density repulsion by quantum Monte Carlo, without magnetic order, spin–orbit coupling or correlations between atoms. It starts from DFT, with a fixed U lowering anions' p levels. U is from linear response (±0.5 eV), and J 70% of the atom's. Gaps are mostly within 1 eV of measurement (Fe₂O₃'s is nearly doubled), γ within about threefold. Some Mott insulators stay metallic. This calculation starts from PBEsol's bands. In our tests its gaps on r²SCAN's and PBEsol's bands differed by up to about 0.8 eV, either way. On r²SCAN's its γ was lower in 9 of 10 metals, typically by 15%, and so further below measurement in 8. On r²SCAN's bands over a third of the high-spin oxides of Mn, Fe and Co didn't settle, and so got no values. On PBEsol's, the fluoride MnF₂'s gap is 2 to 4 eV too narrow. Quantum ESPRESSO gives the bands and U. TRIQS gives the orbitals and lattice sums, and w2dynamics the Monte Carlo, which TRIQS repeats. Our own scripts run the loop, fit the self-energy, and derive gaps, masses and γ.", "caveats": ["Peaks that lie over 1 eV away are rough, and may merge.", "A broad band may give none, though it holds many states. A lasting moment is the square root of the spin's correlation over an imaginary time of ħ/2kT.", "Hund's coupling, the double counting and the use of a U on anions were chosen here to suit measured gaps, masses and heat capacities, perhaps including this crystal's."]}, "notes": ["DFT+DMFT of the paramagnet at 600 K, by w2dynamics and TRIQS on Quantum ESPRESSO's PBEsol bands without spin. The p levels are lowered by a fixed U, from linear response in other compounds: 3 eV on S. The d shells have U from linear response and J at 70% of the free atom's: 2.9 and 0.48 eV for Nb. The double counting is fixed at the bands' own d counts, which holds the shells near those, in place of the density's feedback."], "values": {"paramagnet's_state_by_DMFT_(insulator_semimetal_bad_metal_damped_metal_or_Fermi_liquid)": "Fermi liquid", "paramagnet's_gap_by_DMFT_in_eV": 0, "magnetic_ions'_share_of_the_states_at_the_poorer_edge_of_the_gap_by_DMFT_taken_as_0_if_there_is_no_gap_or_a_wide_band_sets_it_in_%": 0, "mass_enhancement_by_DMFT": 1.2, "electronic_heat_capacity_coefficient_γ_by_DMFT_per_formula_unit_in_mJ/(mol_K²)": 17.7, "paramagnet's_largest_lasting_local_moment_along_one_axis_by_DMFT_in_μB": 0.2, "largest_instantaneous_local_moment_along_one_axis_by_DMFT_in_μB": 1.68}, "structure": {"cell": {"a": 10.033}, "sites": [["Ga", "4a", 0, 0, 0], ["Nb", "16e", 0.3949, 0.3949, 0.3949], ["S", "16e", 0.1324, 0.1324, 0.1324], ["S", "16e", 0.6318, 0.6318, 0.6318]], "relaxed_in": "r²SCAN", "starting_structure": "a measured one from the Crystallography Open Database"}, "notes_on_the_results": {"notes": ["The paramagnet has no gap. Within a few kT of the Fermi level it has 0.50 states per eV per atom, against 0.51 in the bands. Its quasiparticles are 1.15 times as heavy as band electrons. Without that mass, but shifted by the self-energy and interpolated onto a finer mesh, their bands would have 0.50 states per eV per atom over about 0.1 eV at the Fermi level, or 6.5 per formula unit. With the mass, that gives a γ of 17.7 mJ/(mol K²) per formula unit, or 1.4 per atom, to which phonons would add. Those shifted bands' states are 85% Nb d, and the mass is the mean over them of each orbital's own, which is 1 − Im Σ/ω at the first Matsubara frequency, with 1 for the rest. With neither the mass nor the shift, the same sum gives 6.5 states per eV per formula unit, and a γ of 15.4. The quasiparticles are long-lived, with no lasting moment of over 1.0 μB, so it is a Fermi liquid. Their scattering rate, as a half-width, is 0.1 kT.", "Nb's d shell holds 3.78 electrons with its share of the bonds (3.81 in the bands), and that number fluctuates by ±1.12. Electrons in each orbital, lowest level first, with its mass enhancement: t₂g 0.88 (1.18) × 2; t₂g 0.80 (1.18); eg 0.61 (1.07) × 2.", "Nb's moment is 1.68 μB at any instant, as a root mean square along one axis, and 0.19 μB of that lasts rather than being screened. Independent electrons with these occupations would have 1.52 μB at any instant. Its d states peak at about −3.5, −0.6, +0.2 and +2.2 eV from the Fermi level. Peaks that lie over 1 eV away are rough, and may merge. A broad band may give none, though it holds many states. A lasting moment is the square root of the spin's correlation over an imaginary time of ħ/2kT. In a Fermi liquid it shrinks on cooling, and under about 0.15 μB it can't be told from zero."]}, "run_times": {"this_calculation": ["Quantum ESPRESSO, DFPT@PBEsol linear-response Hubbard U with its ground state (13 atoms, 1 perturbed atom, coarse k- and q-meshes): 45 s on 16 vCPUs (Intel Xeon)."]}}